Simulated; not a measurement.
{"formula": "TlBa2TaO6", "space_group": "I4/m", "property": "refractive index and optical absorption", "method": {"name": "r²SCAN by independent particles, moved to HSE06's gap, without excitons, local fields, phonons or spin–orbit coupling", "program": "dft", "known_error": "In our tests on 54 crystals with direct gaps over 1.2 eV, it missed the refractive index measured below the gap by 3% on average, while Abbe numbers were about a quarter too high, and absorption near the edge was often only half the measured."}, "notes": ["If p, d or f levels of Tl form a band edge, spin–orbit coupling mixes them, which can brighten a weak or forbidden transition, though not one that parity forbids.", "The onsets share the error of HSE06's gap. In our tests on 25 oxides of early transition metals to which it gave 2 to 4 eV, HSE06 missed the measured gap, mostly an edge of absorption, by 0.4 eV on average, and was usually too wide.", "Coordinates of k are in the reciprocal axes of the conventional cell.", "The remaining notes are on the crystal's structure and ground state.", "The gap in r²SCAN is typically 20 to 30% too narrow, by our tests."], "values": {"refractive_index_at_long_wavelengths": 2.11, "electronic_permittivity": 4.46, "refractive_index_at_589_nm": 2.17, "birefringence_at_long_wavelengths": 0.008, "birefringence_at_589_nm": 0.009, "abbe_number": 27, "onset_of_direct_absorption_at_1_per_μm_eV": 4.54, "onset_above_band_gap_eV": 0.75, "onset_of_direct_absorption_at_10_per_μm_eV": 4.84, "direct_absorption_at_589_nm_per_μm": 0, "efficiency_of_an_ideal_solar_cell_0.5_μm_thick_by_direct_absorption_percent": 0.0}, "structure": {"cell": {"a": 5.938, "c": 8.478}, "sites": [["Tl", "2a", 0, 0, 0], ["Ba", "4d", 0, 0.5, 0.25], ["Ta", "2b", 0, 0, 0.5], ["O", "4e", 0, 0, 0.2657], ["O", "8h", 0.235, 0.2958, 0]], "relaxed_in": "r²SCAN", "starting_structure": "a calculated one from the Alexandria database"}, "ground_state": {"method": "r²SCAN", "program": "dft", "energy_above_hull_meV_per_atom": 0, "magnetic_order": "none"}, "notes_on_the_results": {"notes": ["Every transition is moved up by 1.08 eV, which makes the least direct gap 3.99 eV, as in HSE06. The band gap in HSE06 is 3.78 eV, and without phonons nothing is absorbed between the two.", "The transition across r²SCAN's least direct gap, at the zone-boundary point k = (0.5, 0.5, 0), is forbidden or nearly so: its Kane energy 2|p|²/m is under 0.01 eV. The first transition at that point whose mean Kane energy is 1 eV or more lies 0.79 eV higher.", "Direct absorption that is under 1 per μm, but can still matter in a thick piece, begins at the least direct gap of 3.99 eV.", "The polarisations' onsets lie close together: their spread, from where one reaches 1 per μm to where all do, is 0.06 eV.", "Up to 11 eV, the mean ε₂, smoothed by 0.1 eV, has peaks of 5.4 at 5.2 eV and 8.1 at 7.2 eV.", "Spin–orbit coupling, which is left out, narrows the band gap by 0.08 eV, but hardly changes the least direct one."]}, "run_times": {"this_property": ["HSE06 single point with band energies (10 atoms, 4×4×4 k-mesh, bands at 3 k-points): 22 s on 16 vCPUs (Intel Xeon).", "r²SCAN single point with independent-particle optics (10 atoms, 5×5×5 k-mesh, 88 bands, k·p interpolation between the k-points): 43 s on 4 vCPUs (Intel Xeon).", "r²SCAN single point with independent-particle optics (10 atoms, 5×5×5 k-mesh, 1 k-point for the optics, 32 empty bands): 15 s on 4 vCPUs (Intel Xeon).", "Together these used 9.7 vCPU-minutes."]}}